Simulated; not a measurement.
{"formula": "MnSc2S4", "space_group": "Fd-3m", "property": "band gap and magnetic moments under pressure", "method": {"name": "r²SCAN, from cells of slightly less and more volume with the shape and atoms relaxed, at 0 K", "program": "dft", "known_error": "In our tests of r²SCAN on nine mostly stiff crystals without moments, the gap's dE/d ln V was on average 1.0 eV from the measured one and its dE/dP 7 meV per GPa, though a soft crystal's error per GPa can be many times that, and those tests say nothing of a magnet's slopes."}, "notes": ["The remaining notes are on the crystal's structure and ground state.", "r²SCAN can choose the wrong magnetic order, or give one to a crystal that really has none."], "caution": "The crystal's structure or ground state is in some doubt; see the notes after the results.", "structure": {"origin_choice": 2, "cell": {"a": 10.605}, "sites": [["Mn", "8a", 0.125, 0.125, 0.125], ["Sc", "16d", 0.5, 0.5, 0.5], ["S", "32e", 0.2566, 0.2566, 0.2566]], "relaxed_in": "r²SCAN", "starting_structure": "a measured one from the Crystallography Open Database"}, "values": {"gap_slope_with_pressure_meV_per_GPa": -33.6, "gap_slope_with_log_volume_eV": 2.57, "least_direct_gap_slope_with_log_volume_eV": 2.57, "log_moment_slope_with_log_volume": 0.08, "hydrostatic_bulk_modulus_GPa": 76.5}, "ground_state": {"method": "r²SCAN", "program": "dft", "energy_above_hull_meV_per_atom": 0, "band_gap_eV": 1.59, "magnetic_order": "antiferromagnetic"}, "notes_on_the_results": {"notes": ["With 2% less and more volume (steps of 0.02 in ln V), and the shape and atoms relaxed, in the same magnetic order, the pressure changes by +1.59 and −1.47 GPa, which is a bulk modulus of 76.5 GPa.", "The r²SCAN gap changes by −53 meV when squeezed and by +50 meV when stretched, so dE/d ln V is 2.57 eV and dE/dP is −33.6 meV per GPa.", "The gap stays direct, so the least direct gap has nearly the same slope.", "The integral of the spin density's size, which is 0.71 μB per atom, changes by −0.17% when squeezed and by +0.16% when stretched, so d ln m/d ln V is 0.08.", "The remaining notes are on the crystal's structure and ground state.", "Without a U, the gap in r²SCAN of a compound with moments on an open d shell can be several times too narrow."]}, "run_times": {"this_property": ["r²SCAN relaxation in a fixed cell, 6 runs (28 atoms, 64 k-points, spin-polarised): from 32 s (1 step) to 2.9 min (4 steps) on 16 vCPUs (AMD EPYC), summing to 6.8 min.", "r²SCAN single point with band energies, 3 runs (28 atoms, 64 k-points, bands at 33 k-points, spin-polarised): 26 to 31 s each on 16 vCPUs (AMD EPYC), summing to 86 s.", "Together these used 2.2 vCPU-hours."]}}